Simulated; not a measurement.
{"formula": "Ba5AgAu", "space_group": "P2_1/m", "property": "electric field gradients and quadrupole couplings", "method": {"name": "r²SCAN", "program": "dft", "known_error": "These runs use the DFT code's usual PAW data, as the ground state did."}, "notes": ["The gradients are for atoms at rest. Vzz is the tensor's principal value of largest size. A coupling is the size of eQVzz/h, for the isotope's tabulated quadrupole moment Q (Stone, IAEA, INDC(NDS)-0833, 2021). A site's number counts its element's sites in the structure's order.", "Spin–orbit coupling is left out, which can move the gradients at and beside Au. In our tests it moved some heavy elements' by next to nothing, and Bi's in Bi₂Se₃ by over half.", "The gradients are those of the magnetic state, whose order, uneven filling of the orbitals or slight distortion can give a site a gradient or an asymmetry that the structure's symmetry forbids. Where it makes a site's atoms differ, the largest is given. An NQR line leaves out the hyperfine field of that order, which would split it.", "The remaining notes are on the crystal's structure and ground state.", "r²SCAN can give a metal moments that are too large, or that the real one lacks, and can choose the wrong order."], "caution": "Some of these results are doubtful; see the notes after them.", "values": {"sites": {"Ba1": {"Vzz_1e21_V_per_m2": -1.88, "asymmetry": 0.96, "isotope": "137Ba", "quadrupole_coupling_size_MHz": 10.8, "highest_NQR_line_MHz": 6.14}, "Ba2": {"Vzz_1e21_V_per_m2": 7.11, "asymmetry": 0.52, "isotope": "137Ba", "quadrupole_coupling_size_MHz": 40.6, "highest_NQR_line_MHz": 21.2}, "Ba3": {"Vzz_1e21_V_per_m2": -2.49, "asymmetry": 0.38, "isotope": "137Ba", "quadrupole_coupling_size_MHz": 14.2, "highest_NQR_line_MHz": 7.28}, "Ba4": {"Vzz_1e21_V_per_m2": 3.93, "asymmetry": 0.6, "isotope": "137Ba", "quadrupole_coupling_size_MHz": 22.5, "highest_NQR_line_MHz": 11.9}, "Ba5": {"Vzz_1e21_V_per_m2": 4.14, "asymmetry": 0.4, "isotope": "137Ba", "quadrupole_coupling_size_MHz": 23.6, "highest_NQR_line_MHz": 12.1}, "Ag": {"Vzz_1e21_V_per_m2": -3.91, "asymmetry": 0.0}, "Au": {"Vzz_1e21_V_per_m2": -16.4, "asymmetry": 0.14, "Vzz_axis": "towards a neighbouring Ba", "isotope": "197Au", "quadrupole_coupling_size_MHz": 217, "highest_NQR_line_MHz": 109}}}, "structure": {"cell": {"a": 9.465, "b": 4.77, "c": 15.046, "beta": 93.35}, "sites": [["Ba", "2e", 0.061, 0.25, 0.1743], ["Ba", "2e", 0.3558, 0.25, 0.7759], ["Ba", "2e", 0.3629, 0.25, 0.3775], ["Ba", "2e", 0.6832, 0.25, 0.9856], ["Ba", "2e", 0.8601, 0.25, 0.4245], ["Ag", "2e", 0.9177, 0.25, 0.6554], ["Au", "2e", 0.4269, 0.25, 0.1489]], "relaxed_in": "r²SCAN", "starting_structure": "a calculated one from the Alexandria database"}, "ground_state": {"method": "r²SCAN", "program": "dft", "energy_above_hull_meV_per_atom": null, "magnetic_order": "ferromagnetic", "kind_of_order_is_decided_in_this_method": false}, "notes_on_the_results": {"notes": ["The gradient at Au is less sure than the known error says. Those of linear gold(I) were 11 to 38% too small, and those of square-planar gold(III) up to 1.9 mm/s off, most of all where the measured one is near zero.", "At Ba1, Ba2, Ba3, Ba4, Ba5 and Ag, a coarser mesh of k-points may change the gradient by up to a quarter, or by 0.04 × 10²¹ V/m² where it is small.", "Where the asymmetry is near 1, Vzz's sign and axis say little.", "The remaining notes are on the crystal's structure and ground state.", "The magnetic order is undecided, since no order with opposed spins was tried.", "We don't give the energy above the hull, which is in doubt."]}, "run_times": {"this_property": ["r²SCAN single point with electric field gradients (14 atoms, 270 k-points, spin-polarised): 3.7 min on 16 vCPUs (Intel Xeon).", "r²SCAN single point with electric field gradients on a coarser k-mesh as a check (14 atoms, 144 k-points, spin-polarised): 5.1 min on 16 vCPUs (Intel Xeon).", "Together these used 2.3 vCPU-hours."]}}